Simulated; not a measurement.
{"formula": "BaPdSn4", "space_group": "Cmcm", "property": "Mössbauer parameters", "of": {"nucleus": "119Sn"}, "method": {"name": "r²SCAN", "program": "dft", "known_error": "In our tests its isomer shifts missed 27 measured ones by 0.12 mm/s on average, and its splittings were typically a quarter off, and too large for tin(II)."}, "notes": ["The parameters are for atoms at rest. Velocities are for the γ ray of 23.87 keV. The splitting has the sign of eQVzz, for the excited level's tabulated quadrupole moment Q of −132 mb (Stone, IAEA, INDC(NDS)-0833, 2021). A site's number counts its element's sites in the structure's order.", "The isomer shift is against CaSnO₃ or SnO₂, from the density at the nucleus by a straight line that is fitted to the measured shifts of 27 sites. How well it ranks similar crystals hasn't been tested.", "Spin–orbit coupling is left out, which can move the gradients at and beside Sn. In our tests it moved some heavy elements' by next to nothing, and Bi's in Bi₂Se₃ by over half.", "The remaining notes are on the crystal's structure and ground state.", "r²SCAN puts grey tin, the reference for Sn, about 0.1 eV per atom too far below white tin, the metal (against the real difference in Mehl et al., arXiv:2010.07168). So a metal's formation energy can be about 0.1 eV too high for each Sn atom, as our fit to measured intermetallics also finds, with a wide scatter. That changes its energy above the hull only where elemental Sn is a competing phase."], "values": {"sites": {"Sn1": {"isomer_shift_mm_per_s": 2.61, "quadrupole_splitting_mm_per_s": -0.9, "Vzz_1e21_V_per_m2": 10.6, "asymmetry": 0.34, "Vzz_axis": "at 47° to its shortest bond (to Sn)"}, "Sn2": {"isomer_shift_mm_per_s": 2.58, "quadrupole_splitting_mm_per_s": -1.09, "Vzz_1e21_V_per_m2": 12.1, "asymmetry": 0.72, "Vzz_axis": "along a"}, "Sn3": {"isomer_shift_mm_per_s": 2.28, "quadrupole_splitting_mm_per_s": -0.74, "Vzz_1e21_V_per_m2": 8.46, "asymmetry": 0.56, "Vzz_axis": "at 41° to its shortest bond (to Pd)"}}, "mean_isomer_shift_mm_per_s": 2.44}, "structure": {"cell": {"a": 4.695, "b": 18.532, "c": 7.409}, "sites": [["Ba", "4c", 0, 0.3835, 0.25], ["Pd", "4c", 0, 0.7145, 0.25], ["Sn", "4a", 0, 0, 0], ["Sn", "4c", 0, 0.5702, 0.25], ["Sn", "8f", 0, 0.1902, 0.0462]], "relaxed_in": "r²SCAN", "starting_structure": "a calculated one from the Alexandria database"}, "ground_state": {"method": "r²SCAN", "program": "dft", "energy_above_hull_meV_per_atom": 86, "magnetic_order": "none"}, "notes_on_the_results": {"notes": ["At Sn1, a coarser mesh of k-points changes the quadrupole splitting by 0.05 mm/s.", "By Löwdin's projections, Sn1's valence shell holds 1.56 s and 2.44 p electrons, of which the p orbital along the axis of Vzz holds 0.74 electrons, and the two across it 0.85 each on average; Sn2's valence shell holds 1.56 s and 2.39 p electrons, of which the p orbital along the axis of Vzz holds 0.72 electrons, and the two across it 0.84 each on average; Sn3's valence shell holds 1.47 s and 2.57 p electrons, of which the p orbital along the axis of Vzz holds 0.80 electrons, and the two across it 0.89 each on average. These counts move charge from anions to cations, so they compare only between sites with like neighbours, and to about 0.03 electron. In our tests an imbalance of under 0.2 electron followed the gradient poorly. In a few test crystals an s electron was worth about +3.6 mm/s of shift, and a p electron −0.4."]}, "run_times": {"this_property": ["r²SCAN single point with electric field gradients, 2 runs (12 atoms): 16 s (756 k-points) and 16 s (360 k-points) on 16 vCPUs.", "r²SCAN single point (12 atoms, 360 k-points): 14 s on 16 vCPUs (AMD EPYC).", "Together these used 12 vCPU-minutes."]}}